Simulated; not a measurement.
{"formula": "Rh2TiSi", "space_group": "I4/mmm", "property": "relaxed structure and formation energy", "method": {"name": "r²SCAN", "program": "dft", "known_error": "On alloys and other crystals with few anions or none in our tests, it missed measured formation enthalpies by 0.05 eV per atom and volumes by 1.5% on average. Its competing phases and elements may have used any of our builds. Put on one zero, their energies agreed within 0.13 meV per atom in nine of ten, but about one magnetic run in fifty ended in another state."}, "notes": ["A learned potential took the relaxation's first steps, and DFT finished it. No distortion of lower symmetry was looked for, except any that an order of spins or orbitals brings, so the crystal may be unstable against one.", "The hull is built from a list of measured and predicted phases of these elements, in the same method. Most of those were relaxed by a learned potential and then loosely by DFT, which in a few left the potential's cell as it was.", "In our tests the cohesive energies of 22 transition metals missed by 0.4 eV per atom on average, and a compound carries its elements' errors in proportion.", "The states at the Fermi level are averaged over about 0.1 eV.", "The formation energy is relative to fcc Rh, ω-Ti (lower in r²SCAN than its usual form) and diamond Si."], "values": {"formation_energy_eV_per_atom": -0.948, "energy_above_hull_meV_per_atom": 18, "cohesive_energy_eV_per_atom": 6.01, "band_gap_eV": 0.0, "states_at_fermi_level_per_eV_per_atom": 0.29, "unenhanced_sommerfeld_coefficient_mJ_per_K2_per_mol_of_atoms": 0.69, "density_g_per_cm3": 8.61, "volume_Å3_per_atom": 13.59, "magnetic_order": "none", "dimensions_of_bonding": 3, "is_polar": false, "nearest_neighbours_Å": {"Rh–Si": 2.64, "Rh–Ti": 2.64}, "neighbours": {"Rh": "4 Ti at 2.64 Å, 4 Si at 2.64 Å and 4 Rh at 2.78 Å [cuboctahedron]", "Ti": "8 Rh at 2.64 Å and 4 Si at 2.78 Å [cuboctahedron]", "Si": "8 Rh at 2.64 Å and 4 Ti at 2.78 Å [cuboctahedron]"}, "shortest_distances_of_other_pairs_Å": {"Ti–Ti": 3.93, "Si–Si": 3.93}, "lowest_mixture_of_other_formulas": [{"formula": "Ti2Rh5Si", "space_group": "Pbam", "share_of_atoms": 0.444, "formation_energy_eV_per_atom": -0.942, "structure_is_from": "Alexandria"}, {"formula": "TiRhSi", "space_group": "Pnma", "share_of_atoms": 0.417, "formation_energy_eV_per_atom": -1.026, "structure_is_from": "the Materials Project"}, {"formula": "Rh3Si2", "space_group": "P-3m1", "share_of_atoms": 0.139, "formation_energy_eV_per_atom": -0.858, "structure_is_from": "the Materials Project"}], "energy_above_that_mixture_meV_per_atom": 18}, "structure": {"cell": {"a": 3.933, "c": 7.028}, "sites": [["Rh", "4d", 0, 0.5, 0.25], ["Ti", "2a", 0, 0, 0], ["Si", "2b", 0, 0, 0.5]], "relaxed_in": "r²SCAN", "before_relaxation": {"source": "a calculated one from the Open Quantum Materials Database", "space_group": "I4/mmm", "cell": {"a": 3.956, "c": 7.085}, "sites": [["Rh", "4d", 0, 0.5, 0.25], ["Ti", "2a", 0, 0, 0], ["Si", "2b", 0, 0, 0.5]]}}, "notes_on_the_results": {"notes": ["Learned potentials relaxed some other structures of this formula and put them higher, and DFT didn't calculate them. The nearest is in space group Fm-3m, and is estimated to lie about 115 meV per atom higher.", "The relaxed crystal is itself among the listed phases, one from OQMD.", "No lower state came from starting with parallel or opposed spins.", "Its electrons could fill whole bands, but these overlap the next by at least 0.79 eV."]}, "run_times": {"relaxation_and_ground_state": ["The learned potential PET-MAD, first guess at the structure, which DFT may not use (4 atoms): 15 s on 4 vCPUs (AMD EPYC).", "r²SCAN single point, 8 runs: from 3 s (4 atoms, 600 k-points, light settings) to 18 s (8 atoms, 300 k-points, spin-polarised, light settings) on 4 vCPUs, summing to 71 s.", "r²SCAN relaxation, 2 runs (4 atoms): 6 s (800 k-points, 5 steps) and 32 s (3,888 k-points, 4 steps) on 4 vCPUs (Intel Xeon).", "r²SCAN single point with band energies (4 atoms, 800 k-points, bands at 336 k-points): 9 s on 4 vCPUs (Intel Xeon 6975P-C).", "Together these used 8.9 vCPU-minutes."]}}